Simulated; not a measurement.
{"formula": "AgPbMgCl5", "space_group": "C2/c", "property": "orbital make-up of the electronic states", "method": {"name": "r²SCAN+rVV10, with Löwdin's projections of the states", "program": "our DFT code", "known_error": "In our tests on 61 crystals, our DFT code and VASP agreed within 0.05 eV on a centre and 1 point on a share nine times in ten, but another choice of orbitals often changes a share by 10 to 60% of itself, and typically moves a centre by 0.1 eV, or by 0.3 for an early metal's d and 0.7 for a metal's p."}, "notes": ["Our DFT code projects the states on free atoms' orbitals, made orthogonal by Löwdin's method, and our own script averages over energy, so counts and shares are approximate.", "A shell's centre is the mean energy of the middle 80% of its filled states, over all its element's atoms, and its marks are the means around their 10% and 90% points. Its count includes its share of the bonds, so a formally empty shell has one too.", "Energies are from the valence-band top, and states are counted down to −12 eV, or −17 for Pb 6s, Pb 6p and Cl 3p. A shell may have gaps between its marks, so its centre is a mean and needn't be a level. Weight in a distant band can pull a mark far out, and the centre too.", "The shares of the highest filled and the lowest empty state are means over any states that are degenerate with them. Those within 0.3 eV can differ, since a flatter band nearby can outweigh that state.", "The rest of the states lies in shells that aren't named, such as most elements' outer s, or in no orbital, as between the atoms. Most metals' empty p shells aren't projected on, so their neighbours' counts and shares take in part of that weight.", "These states are calculated without spin–orbit coupling, which would split Pb 6p.", "The remaining notes are on the crystal's structure and ground state.", "r²SCAN+rVV10 puts Cu's and Ag's filled d levels too high, so such a compound's gap is typically 1 to 2 eV too narrow, and can close.", "With spin–orbit coupling a gap in r²SCAN+rVV10 is usually too narrow, so it needn't be nearer the real one than the gap without."], "caution": "The crystal's structure or ground state is in some doubt; see the notes after the results.", "structure": {"cell": {"a": 9.303, "b": 10.022, "c": 9.622, "beta": 112.56}, "sites": [["Ag", "4e", 0, -0.0158, 0.25], ["Pb", "4e", 0, 0.421, 0.25], ["Mg", "4c", 0.25, 0.25, 0], ["Cl", "4e", 0, 0.7257, 0.25], ["Cl", "8f", 0.0727, 0.1891, 0.1161], ["Cl", "8f", 0.2943, 0.012, 0.9468]], "relaxed_in": "r²SCAN+rVV10", "starting_structure": "a calculated one from the Alexandria database"}, "values": {"filled_shells": {"Ag 4d": {"electrons_per_atom": 9.9, "centre_eV": -1.84, "lower_mark_eV": -3.6, "upper_mark_eV": -0.5}, "Pb 6s": {"electrons_per_atom": 2.0, "centre_eV": -6.99, "lower_mark_eV": -8.0, "upper_mark_eV": -1.9}, "Pb 6p": {"electrons_per_atom": 1.2, "centre_eV": null, "lower_mark_eV": null, "upper_mark_eV": -1.7}, "Cl 3p": {"electrons_per_atom": 5.6, "centre_eV": -2.71, "lower_mark_eV": -4.3, "upper_mark_eV": -1.1}}, "shares_within_0.3_eV_of_the_valence_band_top_percent": {"Ag 4d": 49, "Cl 3p": 47, "Pb 6s": 1, "Pb 6p": 1, "the rest": 2}, "shares_within_0.3_eV_of_the_conduction_band_bottom_percent": {"Pb 6p": 83, "Cl 3p": 8, "the rest": 9}, "shares_of_the_highest_filled_state_percent": {"Cl 3p": 51, "Ag 4d": 43, "Pb 6s": 4, "Pb 6p": 1, "the rest": 1}, "shares_of_the_lowest_empty_state_percent": {"Pb 6p": 82, "Cl 3p": 7, "the rest": 11}}, "ground_state": {"method": "r²SCAN+rVV10", "program": "our DFT code", "energy_above_hull_meV_per_atom": 95, "magnetic_order": "none"}, "notes_on_the_results": {"notes": ["Part of Pb 6p lies far down, among the s bands, which pull its lower mark down to −15.0 eV, and can pull its centre too, which comes out at −5.03 eV, so neither is given as a value.", "The remaining notes are on the crystal's structure and ground state.", "The crystal's relaxation moved far from the starting structure."]}, "run_times": {"this_property": ["Our DFT code, r²SCAN+rVV10 single point with density of states (16 atoms, 48 k-points, 567-point k-mesh for the density of states): 57 s on 16 vCPUs (Intel Xeon)."]}}